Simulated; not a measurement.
{"series": "on bare anatase TiO₂(101): M(NMe₂)₄ dissociates at its bond to NMe₂", "what_changes": "the central atom M", "about": "These values are gathered from the members' own records, and the series may have further members that aren't given here. A pair of members is compared in the methods that have both. The methods disagree on it if two put it in opposite orders, each by more than any stated margin, and it's otherwise too close to tell if one is within that margin. Signs are counted likewise. A percentage is null where the mean size is within the margin. Agreement between methods doesn't show that they're right.", "quantities": [{"quantity": "the adsorption energy, in eV", "methods_and_checks": ["Plane-wave PAW DFT on slabs in VASP 6.6.1, with no zero-point terms. A learned potential proposed the structures, r²SCAN+rVV10 converged them, and any other method is a single point on those. This sort of step missed our check against measurements. Against 2 measured activation energies of water's and methanol's sticking on Si(001), with zero-point terms added, r²SCAN+rVV10 was off by 0.45 eV on average (123% of their mean size), and too low in each. On the same structures the error was 0.27 eV (74%) in HSE06-D3(BJ), 0.33 eV (92%) in rev-vdW-DF2, 0.15 eV (40%) in RPBE. An apparent activation energy of sticking is only a rough measure of the saddle's energy from the gas. No precursor was checked. These checks, and any counts of repeated searches, are from calculations in our DFT code, another code. On our DFT code's structures for 81 cases, VASP's barriers and energies differed from that code's by a mean 0.016 eV in r²SCAN+rVV10 (1.4% of their mean size), by 0.009 eV or less in HSE06-D3(BJ) and RPBE (under 1%), and by 0.031 eV in rev-vdW-DF2 (3%). In the 38 quickest of 64 cases that were repeated whole, r²SCAN+rVV10's values differed by a median 0.013 eV (1%). But three of those searches ended with another path or site, and had values up to fourfold, or 1.5 eV, apart. RPBE has no dispersion term, so can put a state that dispersion binds, as it does a large adsorbed molecule, far too high. The methods' agreement is therefore also counted without it."], "members": [{"member": "Sn", "note": "Its own record lists a doubt.", "r²SCAN+rVV10": -2.58, "HSE06-D3(BJ)": -2.53, "rev-vdW-DF2": -2.06, "RPBE": 1.32}, {"member": "Zr", "note": "Its own record lists a doubt. Its path starts with one bond already parted, for which no saddle was located.", "r²SCAN+rVV10": -3.8, "HSE06-D3(BJ)": -3.95, "rev-vdW-DF2": -3.18, "RPBE": 0.4}], "agreement": {"margin": 0.03, "all methods but RPBE": {"on_each_member's_sign": {"agree": 2, "disagree": 0}, "on_each_pair's_order": {"agree": 1, "disagree": 0}}, "all methods": {"on_each_member's_sign": {"agree": 0, "disagree": 2}, "on_each_pair's_order": {"agree": 1, "disagree": 0}}, "HSE06-D3(BJ) against r²SCAN+rVV10": {"on_each_member's_sign": {"agree": 2, "disagree": 0}, "on_each_pair's_order": {"agree": 1, "disagree": 0}, "mean_difference": -0.05, "mean_absolute_difference_as_percent_of_the_mean_size": 3.1, "mean_absolute_difference_in_changes_between_members_as_percent_of_their_mean_size": 16.4}, "rev-vdW-DF2 against r²SCAN+rVV10": {"on_each_member's_sign": {"agree": 2, "disagree": 0}, "on_each_pair's_order": {"agree": 1, "disagree": 0}, "mean_difference": 0.57, "mean_absolute_difference_as_percent_of_the_mean_size": 17.9, "mean_absolute_difference_in_changes_between_members_as_percent_of_their_mean_size": 8.2}, "RPBE against r²SCAN+rVV10": {"on_each_member's_sign": {"agree": 0, "disagree": 2}, "on_each_pair's_order": {"agree": 1, "disagree": 0}, "mean_difference": 4.05, "mean_absolute_difference_as_percent_of_the_mean_size": 127.0, "mean_absolute_difference_in_changes_between_members_as_percent_of_their_mean_size": 24.6}}}, {"quantity": "the reaction energy, in eV", "methods_and_checks": ["Plane-wave PAW DFT on slabs in VASP 6.6.1, with no zero-point terms. A learned potential proposed the structures, r²SCAN+rVV10 converged them, and any other method is a single point on those. This sort of step missed our check against measurements. Against 2 measured activation energies of water's and methanol's sticking on Si(001), with zero-point terms added, r²SCAN+rVV10 was off by 0.45 eV on average (123% of their mean size), and too low in each. On the same structures the error was 0.27 eV (74%) in HSE06-D3(BJ), 0.33 eV (92%) in rev-vdW-DF2, 0.15 eV (40%) in RPBE. An apparent activation energy of sticking is only a rough measure of the saddle's energy from the gas. No precursor was checked. These checks, and any counts of repeated searches, are from calculations in our DFT code, another code. On our DFT code's structures for 81 cases, VASP's barriers and energies differed from that code's by a mean 0.016 eV in r²SCAN+rVV10 (1.4% of their mean size), by 0.009 eV or less in HSE06-D3(BJ) and RPBE (under 1%), and by 0.031 eV in rev-vdW-DF2 (3%). In the 38 quickest of 64 cases that were repeated whole, r²SCAN+rVV10's values differed by a median 0.013 eV (1%). But three of those searches ended with another path or site, and had values up to fourfold, or 1.5 eV, apart. RPBE has no dispersion term, so can put a state that dispersion binds, as it does a large adsorbed molecule, far too high. The methods' agreement is therefore also counted without it."], "members": [{"member": "Sn", "note": "Its own record lists a doubt.", "r²SCAN+rVV10": -2.91, "HSE06-D3(BJ)": -2.94, "rev-vdW-DF2": -2.45, "RPBE": 0.49}, {"member": "Zr", "note": "Its own record lists a doubt.", "r²SCAN+rVV10": -3.73, "HSE06-D3(BJ)": -4.04, "rev-vdW-DF2": -3.2, "RPBE": -0.05}], "agreement": {"margin": 0.03, "all methods but RPBE": {"on_each_member's_sign": {"agree": 2, "disagree": 0}, "on_each_pair's_order": {"agree": 1, "disagree": 0}}, "all methods": {"on_each_member's_sign": {"agree": 1, "disagree": 1}, "on_each_pair's_order": {"agree": 1, "disagree": 0}}, "HSE06-D3(BJ) against r²SCAN+rVV10": {"on_each_member's_sign": {"agree": 2, "disagree": 0}, "on_each_pair's_order": {"agree": 1, "disagree": 0}, "mean_difference": -0.17, "mean_absolute_difference_as_percent_of_the_mean_size": 5.1, "mean_absolute_difference_in_changes_between_members_as_percent_of_their_mean_size": 34.1}, "rev-vdW-DF2 against r²SCAN+rVV10": {"on_each_member's_sign": {"agree": 2, "disagree": 0}, "on_each_pair's_order": {"agree": 1, "disagree": 0}, "mean_difference": 0.495, "mean_absolute_difference_as_percent_of_the_mean_size": 14.9, "mean_absolute_difference_in_changes_between_members_as_percent_of_their_mean_size": 8.5}, "RPBE against r²SCAN+rVV10": {"on_each_member's_sign": {"agree": 1, "disagree": 1}, "on_each_pair's_order": {"agree": 1, "disagree": 0}, "mean_difference": 3.54, "mean_absolute_difference_as_percent_of_the_mean_size": 106.6, "mean_absolute_difference_in_changes_between_members_as_percent_of_their_mean_size": 34.1}}}]}